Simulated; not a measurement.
{"formula": "Sc4PtAg", "space_group": "F-43m", "property": "relaxed structure and formation energy", "method": {"name": "r²SCAN", "program": "dft", "known_error": "On alloys and other crystals with few anions or none in our tests, it missed measured formation enthalpies by 0.05 eV per atom and volumes by 1.5% on average. Its competing phases and elements may have used any of our builds. Put on one zero, their energies agreed within 0.13 meV per atom in nine of ten, but about one magnetic run in fifty ended in another state."}, "notes": ["A learned potential took the relaxation's first steps, and DFT finished it. No distortion of lower symmetry was looked for, except any that an order of spins or orbitals brings, so the crystal may be unstable against one.", "The values with spin–orbit coupling rest on a further run, with no atom moved. All the others leave it out.", "The hull is built from a list of measured and predicted phases of these elements, in the same method. Most of those were relaxed by a learned potential and then loosely by DFT, which in a few left the potential's cell as it was.", "In our tests the cohesive energies of 22 transition metals missed by 0.4 eV per atom on average, and a compound carries its elements' errors in proportion.", "The states at the Fermi level are averaged over about 0.1 eV.", "A label such as Sc1 counts that element's sites, in the structure's order.", "The formation energy is relative to hcp Sc (ferromagnetic in r²SCAN, unlike the real metal; the moments lower that metal by about 40 meV per Sc atom), fcc Pt and fcc Ag.", "Our list of phases has no other structure of this formula, so none was compared."], "structure": {"cell": {"a": 12.626}, "sites": [["Sc", "16e", 0.112, 0.112, 0.112], ["Sc", "24f", 0.3144, 0, 0], ["Sc", "24g", 0.5642, 0.25, 0.25], ["Pt", "16e", 0.8977, 0.8977, 0.8977], ["Ag", "16e", 0.3335, 0.3335, 0.3335]], "relaxed_in": "r²SCAN", "before_relaxation": {"source": "a calculated one from the Alexandria database", "space_group": "F-43m", "cell": {"a": 12.655}, "sites": [["Sc", "16e", 0.1123, 0.1123, 0.1123], ["Sc", "24f", 0.3148, 0, 0], ["Sc", "24g", 0.5643, 0.25, 0.25], ["Pt", "16e", 0.8981, 0.8981, 0.8981], ["Ag", "16e", 0.3344, 0.3344, 0.3344]]}}, "values": {"formation_energy_eV_per_atom": -0.623, "energy_above_hull_meV_per_atom": 0, "cohesive_energy_eV_per_atom": 4.73, "band_gap_eV": 0.0, "states_at_fermi_level_per_eV_per_atom": 0.91, "unenhanced_sommerfeld_coefficient_mJ_per_K2_per_mol_of_atoms": 2.16, "density_g_per_cm3": 6.37, "volume_Å3_per_atom": 20.97, "magnetic_order": "none", "formation_energy_with_spin_orbit_eV_per_atom": -0.625, "band_gap_with_spin_orbit_eV": 0.0, "states_at_fermi_level_with_spin_orbit_per_eV_per_atom": 0.92, "dimensions_of_bonding": 3, "is_polar": false, "nearest_neighbours_Å": {"Sc–Pt": 2.68, "Sc–Ag": 2.96}, "neighbours": {"Sc1": "3 Pt at 2.71 Å, 3 Ag at 2.96 Å and 6 Sc (3 at 3.24 and 3 at 3.32 Å) [distorted icosahedron]", "Sc2": "2 Ag at 2.98 Å, 2 Pt at 3.24 Å and 10 Sc (2 at 3.24, 4 at 3.31 and 4 at 3.36 Å)", "Sc3": "2 Pt at 2.68 Å (159° apart), 2 Ag at 3.27 Å and 10 Sc (6 at 3.32 and 4 at 3.36 Å)", "Pt": "9 Sc (3 at 2.68, 3 at 2.71 and 3 at 3.24 Å)", "Ag": "9 Sc (3 at 2.96, 3 at 2.98 and 3 at 3.27 Å) and 3 Ag at 2.98 Å [icosahedron]"}, "shortest_distances_of_other_pairs_Å": {"Pt–Pt": 3.65}, "lowest_mixture_of_other_formulas": [{"formula": "Sc2Ag", "space_group": "Fd-3m", "share_of_atoms": 0.5, "formation_energy_eV_per_atom": -0.195, "structure_is_from": "Alexandria"}, {"formula": "Sc2Pt", "space_group": "Pnma", "share_of_atoms": 0.5, "formation_energy_eV_per_atom": -1.047, "structure_is_from": "the Materials Project"}], "energy_above_that_mixture_meV_per_atom": -2}, "notes_on_the_results": {"notes": ["The relaxed crystal is itself among the listed phases, one from Alexandria.", "No lower state came from starting with parallel or opposed spins."]}, "run_times": {"relaxation_and_ground_state": ["The learned potential PET-MAD, first guess at the structure, which DFT may not use (24 atoms): 13 s on 4 vCPUs (AMD EPYC).", "r²SCAN single point, 14 runs (24 atoms): from 26 s (4×4×4 k-mesh, light settings) to 1.7 min (4×4×4 k-mesh, spin-polarised, light settings) on 4 vCPUs, summing to 16 min.", "r²SCAN single point, 8 runs: from 12 s (24 atoms, 4×4×4 k-mesh, spin-polarised, light settings) to 1.8 min (48 atoms, 32 k-points, spin-polarised, light settings) on 16 vCPUs, summing to 8.4 min.", "r²SCAN relaxation (24 atoms, 5×5×5 k-mesh, 5 steps): 34 s on 16 vCPUs (Intel Xeon).", "r²SCAN single point with band energies (24 atoms, 5×5×5 k-mesh, bands at 32 k-points): 30 s on 16 vCPUs (Intel Xeon).", "r²SCAN single point with density of states (24 atoms, 4×4×4 k-mesh, 8×8×8 k-mesh for the density of states): 32 s on 16 vCPUs (Intel Xeon).", "r²SCAN+SOC single point with density of states (24 atoms, 4×4×4 k-mesh, 8×8×8 k-mesh for the density of states): 47 s on 16 vCPUs (AMD EPYC).", "Together these used 4.0 vCPU-hours."]}}